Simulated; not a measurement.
{"formula": "Bi4GeTe7", "space_group": "P-3m1", "property": "the gap's shift by zero-point motion and by warming, and its slope", "method": {"name": "the gap with temperature, starting from the crystal as relaxed in r²SCAN+rVV10", "program": "VASP 6.6.1; our DFT code; the learned potential PET-OMAD", "settings": {"functional": "r2SCAN"}, "run_in": "r²SCAN", "in_general": "Second-order perturbation theory (Allen, Heine and Cardona, non-adiabatic) shifts the ground state's band edges by PBEsol's or r²SCAN's harmonic phonons, corrected for long polar waves. Thermal expansion comes from a learned potential, which relaxes the crystal itself, and its effect from the ground state's method. Anharmonicity, spin–orbit coupling and excitons are omitted. PBE's zero-point shifts mostly lie within 25% of measured ones (Miglio and others, 2020), and slopes are usually too gentle. A run that names no functional takes r²SCAN where the tool allows that for the crystal, and otherwise PBEsol. In our tests on 15 crystals, r²SCAN's zero-point shifts were 40% over measured ones at the median. PBEsol's shifts are ABINIT's or Quantum ESPRESSO 7.5's, with our own pseudopotentials. r²SCAN's are VASP's, from displaced supercells. Our scripts join the sums and work out α, the expansion, supercells' force constants and, outside ABINIT, the longest waves.", "caveats": ["The real crystal has Ge and Bi partly mixed. This is an ordered model of it."]}, "caution": "Some of these results are doubtful; see the notes after them.", "values": {"zero-point_shift_of_the_gap_with_r²SCAN's_phonons_in_meV": null, "shift_of_the_gap_at_300_K_from_the_static_crystal's_with_r²SCAN's_phonons_in_meV": null, "change_of_the_gap_with_temperature_near_300_K_with_r²SCAN's_phonons_in_meV/K": null, "change_of_the_gap_with_temperature_near_300_K_at_a_fixed_lattice_with_r²SCAN's_phonons_in_meV/K": null, "zero-point_shift_of_the_gap_at_a_fixed_lattice_with_r²SCAN's_phonons_in_meV": null, "shift_of_the_gap_at_300_K_at_a_fixed_lattice_with_r²SCAN's_phonons_in_meV": null, "band_gap_at_300_K_with_r²SCAN's_phonons_in_eV": null, "Fröhlich_coupling_α_of_the_more_strongly_coupled_carrier_with_r²SCAN's_phonons": null}, "structure": {"cell": {"a": 4.359, "c": 24.436}, "sites": [["Bi", "2d", "1/3", "2/3", 0.1523], ["Bi", "2d", "1/3", "2/3", 0.4159], ["Ge", "1a", 0, 0, 0], ["Te", "1b", 0, 0, 0.5], ["Te", "2c", 0, 0, 0.2231], ["Te", "2d", "1/3", "2/3", 0.6549], ["Te", "2d", "1/3", "2/3", 0.9329]], "relaxed_in": "r²SCAN+rVV10", "starting_structure": "a calculated one from the Materials Project"}, "notes_on_the_results": {"notes": ["The gap with temperature, by the non-adiabatic theory of Allen, Heine and Cardona in VASP, with r²SCAN's electrons and harmonic phonons in the ground state's own cell: not settled. In r²SCAN a phonon branch is imaginary or nearly so between the wave vectors that were calculated. Either the crystal is close to a distortion or the interpolation fails, and harmonic averages can't be trusted. What was calculated follows, but may be far off, and counts as no value. Between the ground state's band edges this calculation has a gap of 0.80 eV.", "At a fixed lattice, zero-point motion moves the valence edge (at A) by +8 meV and the conduction edge (at A) by −16, and so the gap by −24. At 300 K these are −1, −43 and −42 meV.", "For comparison, the long-range field of polar phonons alone would bind a hole by 6 meV (α = 0.53, with ⟨√m⟩² = 0.19 electron masses), and an electron by 6 meV (α = 0.49, with ⟨√m⟩² = 0.17 electron masses). That is Fröhlich's αħω, with ε∞ = 27.2, ε₀ = 404.8 and a mean polar phonon of 12 meV. The Born charges and ε∞ are by perturbation theory in our DFT code, with r²SCAN.", "The phonons' mean energy is 10 meV. The atoms' root mean square displacements along one axis at 0 and 300 K are, in pm: Ge 6.1 and 20.4; Te 4.2 and 12.5; Bi 4.0 and 14.2.", "The thermal expansion is by the quasi-harmonic approximation to first order, in the learned potential PET-OMAD, on a structure that the potential relaxed and DFT didn't. Put on the ground state's own cell, it changes the volume by +0.22% at 0 K and +1.06% at 300 K, by which temperature it has changed a by +0.72% and c by −0.39%. In r²SCAN+rVV10 that moves the gap by −8 and −33 meV, with a slope of −0.113 meV/K near 300 K. That expansion may be far off, as the learned potential that gives it has no dispersion, which layers, chains and molecules need.", "At a fixed lattice, the gap changes by −0.084 meV/K near 300 K. With the expansion's −8 and −33 meV, its shifts at 0 and 300 K would be −32 and −76 meV, with a slope of −0.197 meV/K, but those totals count as no value. None of these shifts is settled.", "The phonons were calculated in one supercell, of 108 atoms and with one wave vector for its electrons, and interpolated to a mesh of 18×18×4, with a correction for longer polar waves. Halving that mesh moves the shifts at 0 and 300 K by 14 and 13 meV, and the slope by 0.01 meV/K. Some phonons come out imaginary or next to zero from the interpolation, and the imaginary ones are left out. Ge moves so far that anharmonicity, which is left out, probably matters at 300 K. Spin–orbit coupling is left out, which with Te and Bi can change an edge and its shift.", "A second run, in a wider supercell, could outlast the 20 hours that a run is given here."]}, "run_times": {"this_calculation": ["Our DFT code, r²SCAN single point (12 atoms, 144 k-points): 9 s on 4 vCPUs (AMD EPYC).", "Our DFT code, r²SCAN DFPT permittivity and Born charges with their ground state (12 atoms, 144 k-points, 288-point k-mesh for the density and further k-points of its own for the field's response): 7 s on one H100 GPU.", "The learned potential PET-OMAD, relaxation, and quasi-harmonic phonons in supercells (12-atom unit cell): 58 s on 4 vCPUs (AMD EPYC).", "Our DFT code, r²SCAN+rVV10 single point, 4 runs (12 atoms, 144 k-points): 9 to 10 s each on 4 vCPUs (AMD EPYC), summing to 38 s.", "Our DFT code, r²SCAN+rVV10 single point with band energies, 4 runs (12 atoms, 98 k-points, bands at 27 k-points): 7 to 9 s each on 16 vCPUs, summing to 33 s.", "Our DFT code, r²SCAN+rVV10 single point with band energies, 4 runs (12 atoms, 98 k-points): from 12 s (bands at 5 k-points) to 15 s (bands at 11 k-points) on 4 vCPUs (Intel Xeon), summing to 56 s."]}}